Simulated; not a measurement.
{"formula": "RuSe2", "space_group": "Pa-3", "property": "point defect", "of": {"defect": "Se vacancy"}, "method": {"name": "HSE06 supercell at one k-point, with the atoms held where r²SCAN left them after a search in PBEsol, and corrected for its size", "program": "VASP 6.6.1, with our DFT code for the band gap and the permittivities, and pydefect 0.10.1 for the correction", "known_error": "Seven anion vacancies' levels were 0.5 eV from measured ones on average."}, "caution": "Some of these results are doubtful; see the notes after them.", "structure": {"cell": {"a": 5.971}, "sites": [["Ru", "4a", 0, 0, 0], ["Se", "8c", 0.3803, 0.3803, 0.3803]], "relaxed_in": "r²SCAN", "starting_structure": "a measured one from the Crystallography Open Database"}, "values": {"host_band_gap_eV": 1.26, "stable_charges": [2, 1, 0], "transition_levels": [{"charges": "+2/+1", "above_valence_band_eV": 0.43, "below_conduction_band_eV": 0.83}, {"charges": "+1/0", "above_valence_band_eV": 0.62, "below_conduction_band_eV": 0.64}]}, "ground_state": {"method": "r²SCAN", "program": "our DFT code", "energy_above_hull_meV_per_atom": 0, "magnetic_order": "none"}, "notes_on_the_results": {"notes": ["Charges from +2 to −2 were calculated, in a supercell of 48 atoms whose images lie 10.3 Å apart. There, at one mean-value k-point, away from Γ, VASP relaxed 14 defect structures with PBEsol, and then, with r²SCAN, the best at each charge that the defect held. A relaxation stops, often at its first step in the second functional, once it is predicted to gain under 4 meV more in the first or 8 meV in the second, and that gain is counted. One that runs out of steps may have up to 50 meV left. The size correction (after Kumagai and Oba) uses a static permittivity of 21.", "VASP then ran HSE06 on three of the defect's structures and on the perfect cell, with the atoms held. Those are the states that were stable in r²SCAN or might become so, and the hybrid hasn't tested any other charge. The valence-band top is the perfect cell's highest level, moved by r²SCAN's step from its k-point to the true top, and the gap of 1.3 eV is HSE06's by our DFT code.", "As the Fermi level rises through the gap, the defect's charge goes from +2 to +1, then 0. (+2/+1) lies 0.43 eV above the valence-band top and 0.83 eV below the conduction-band bottom. (+1/0) lies 0.62 eV above the valence-band top and 0.64 eV below the conduction-band bottom. No negative state was found to be stable in the gap.", "Counting from the valence-band top, the study from r²SCAN's energies, in the same gap, has (+2/+1) at 0.64 eV; (+1/0) at 0.76 eV.", "At a charge of 0, its nearest Se (at first 2.48 Å away) moves about 0.4 Å inwards, and its 3 nearest Ru (at first 2.49 Å away) move about 0.05 Å outwards. At a charge of +1, with one unpaired electron and 89% of the atoms' spin on three Ru and one Se, its nearest Se (at first 2.48 Å away) moves about 0.1 Å inwards, and its 3 nearest Ru (at first 2.49 Å away) move about 0.1 Å outwards. At a charge of +2, its nearest Se (at first 2.48 Å away) moves about 0.05 Å outwards, and its 3 nearest Ru (at first 2.49 Å away) move about 0.1 Å outwards.", "At a charge of +2, HSE06 leaves a force of 0.9 eV/Å, net of any in the perfect cell, on an atom, so that state might gain up to some tenths of an eV by relaxing.", "The charge +1 is stable by only 0.10 eV, which is within this method's error, so it may not be stable at all.", "The remaining notes are on the crystal's structure and ground state.", "At its size, the gap in r²SCAN is typically 20 to 40% too narrow, by our tests, and can be under half the real one."]}, "run_times": {"this_property": ["Our DFT code, r²SCAN single point (12 atoms, 54 k-points): 4 s on 4 vCPUs (AMD EPYC).", "Our DFT code, HSE06 single point (12 atoms, 5×5×5 k-mesh): 40 s on 16 vCPUs (Intel Xeon).", "Our DFT code, r²SCAN single point with band energies (12 atoms, 5×5×5 k-mesh, bands at 4 k-points): 4 s on 4 vCPUs (AMD EPYC).", "Our DFT code, r²SCAN DFPT Γ-point phonons, permittivity and Born charges with their ground state (12 atoms, 108 k-points, further k-points of its own for the field's response): 57 s on 16 vCPUs (AMD EPYC).", "pydefect, finite-size charge corrections, 16 runs: 1 to 4 s each on 4 vCPUs (AMD EPYC), summing to 37 s.", "Its runs, timed or not, include those on the perfect crystal, and the semilocal search for the defect's structures."]}}